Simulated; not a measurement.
{"formula": "BaPtCuIn5", "space_group": "Imm2", "property": "electric field gradients and quadrupole couplings", "method": {"name": "r²SCAN", "program": "dft", "known_error": "These runs use's own PAW data, which differ from the ground state's."}, "notes": ["The gradients are for atoms at rest. Vzz is the tensor's principal value of largest size. A coupling is the size of eQVzz/h, for the isotope's tabulated quadrupole moment Q (Stone, IAEA, INDC(NDS)-0833, 2021). A site's number counts its element's sites in the structure's order.", "Spin–orbit coupling is left out, which can move the gradients at and beside Pt and In. In our tests it moved some heavy elements' by next to nothing, and Bi's in Bi₂Se₃ by over half.", "We haven't compared a gradient at Pt with measurement, so the known error doesn't cover it."], "caution": "Some of these results are doubtful; see the notes after them.", "values": {"sites": {"Ba": {"Vzz_1e21_V_per_m2": 7.68, "asymmetry": 0.07, "isotope": "137Ba", "quadrupole_coupling_size_MHz": 43.8, "highest_NQR_line_MHz": 21.9}, "Pt": {"Vzz_1e21_V_per_m2": -0.63, "asymmetry": 0.85, "Vzz_axis": "along c (towards a neighbouring In)"}, "Cu": {"Vzz_1e21_V_per_m2": 1.17, "asymmetry": 0.43, "isotope": "63Cu", "quadrupole_coupling_size_MHz": 6.25, "highest_NQR_line_MHz": 3.22}, "In1": {"Vzz_1e21_V_per_m2": -19.6, "asymmetry": 0.01, "isotope": "115In", "quadrupole_coupling_size_MHz": 366, "highest_NQR_line_MHz": 61.1}, "In2": {"Vzz_1e21_V_per_m2": -9.47, "asymmetry": 0.09, "isotope": "115In", "quadrupole_coupling_size_MHz": 177, "highest_NQR_line_MHz": 29.4}, "In3": {"Vzz_1e21_V_per_m2": -10.1, "asymmetry": 0.98, "isotope": "115In", "quadrupole_coupling_size_MHz": 189, "highest_NQR_line_MHz": 28.8}}}, "structure": {"cell": {"a": 4.478, "b": 7.902, "c": 10.885}, "sites": [["Ba", "2a", 0, 0, 0], ["Pt", "2b", 0, 0.5, 0.2345], ["Cu", "2b", 0, 0.5, 0.7567], ["In", "2b", 0, 0.5, 0.9923], ["In", "4d", 0, 0.1937, 0.347], ["In", "4d", 0, 0.195, 0.6574]], "relaxed_in": "r²SCAN", "starting_structure": "a calculated one from the Open Quantum Materials Database"}, "ground_state": {"method": "r²SCAN", "program": "dft", "energy_above_hull_meV_per_atom": 29, "magnetic_order": "none"}, "notes_on_the_results": {"notes": ["At Pt, a coarser mesh of k-points changes the gradient by 15%.", "By Löwdin's projections in the DFT code, Pt's d orbitals hold 9.10 electrons, and dxy + dx²−y² − (dxz + dyz)/2 − dz² is 0.00, with z along the axis of Vzz. These counts move charge from anions to cations, so they compare only between sites with like neighbours, and to about 0.03 electron. A positive imbalance makes Vzz more positive, but uneven p orbitals, which aren't counted, often outweigh it.", "The gradient at Pt is what is left of large parts that cancel.", "At Ba, Cu, In1, In2 and In3, a coarser mesh of k-points may change the gradient by up to a quarter, or by 0.04 × 10²¹ V/m² where it is small.", "Where the asymmetry is near 1, Vzz's sign and axis say little."]}, "run_times": {"this_property": ["r²SCAN single point with electric field gradients (8 atoms, 2,160 k-points): 3.4 min on 4 vCPUs (Intel Xeon).", "r²SCAN single point with electric field gradients on a coarser k-mesh as a check (8 atoms, 1,080 k-points): 54 s on 4 vCPUs (Intel Xeon).", "r²SCAN single point (8 atoms, 540 k-points): 63 s on 4 vCPUs (AMD EPYC).", "Together these used 21 vCPU-minutes."]}}